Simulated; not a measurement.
{"fragment": "H2O", "formula": "H2O", "face": "CoSi₂(111)", "about": "Part of a network of reactions for the thermal atomic layer deposition of CoSi2 on itself. The slab was cut from the crystal at rev-vdW-DF2's lattice (a = 5.349 Å), and is 10.7 Å thick, with its lowest 50% of atoms held and Si outermost. In rev-vdW-DF2 it had the lowest surface energy of 18 endings of 9 low-index faces that aren't polar, each in its smallest cell, at chemical potentials midway between those of the film's equilibria with its two neighbouring solids. In rev-vdW-DF2's tests of this slab with Cl, CO and an adatom, a finer k-mesh than the energies' moved an energy of adsorption by up to 0.02 eV (1.6%), a wider cell (where the site was the same) by 0.01 eV (1.2%), and more held layers by 0.09 eV (7.5%), where the percentages are of those energies' mean size.", "method": "Plane-wave PAW DFT. rev-vdW-DF2 made the structures and vibrations, from starts that learned potentials proposed, and r²SCAN+rVV10, optB88-vdW and RPBE are single points on those structures. optB88-vdW is close kin to rev-vdW-DF2, so their agreement shows little, and RPBE has no dispersion, so it binds large fragments too weakly. A star marks what is adsorbed. Each fragment is alone in its cell on a clean face, where a film that grows is crowded and rough. Energies are electronic, with no zero-point energy unless they say so. The slab is Co36Si72, with its lowest 54 atoms held, in a cell of 1.12 nm² by 27.5 Å, with a dipole correction. Its k-mesh is 2×2 shifted for structures and 3×3 shifted for energies, which are extrapolated from a Gaussian smearing of 0.2 eV. Each energy had a search for lower electronic states. rev-vdW-DF2's also tested for a magnet, and the other methods have spin only where it found one. Free molecules and solids were relaxed in rev-vdW-DF2 too, in cells and meshes of their own, and each method has one cutoff for them and the slab. Atoms count as bonded within 1.22 times the sum of their covalent radii plus 0.1 Å, and hollows of different stacking aren't told apart. Wavenumbers are with the slab held still, so by the reduced mass the stretch of a bond to one of its atoms is too low, by up to about half where that atom is much the lighter.", "search": "The learned potential PET-MAD relaxed 32 starts, which were made by docking it at random sites. It then tried 16 changes to the lowest. Another learned potential relaxed 96 more starts. DFT relaxed 5 of the proposed structures.", "known_errors": ["Against 9 binding energies of H, O and small molecules on Ru, Rh and Ir, derived from measurements, the mean absolute error was 0.33 eV (29% of the mean size) in rev-vdW-DF2, 0.49 (43%) in r²SCAN+rVV10, 0.33 (29%) in optB88-vdW and 0.29 (25%) in RPBE. In rev-vdW-DF2, all of them were too strong. RPBE's error is mostly that of NH₃ and two alkanes, which it binds too weakly or not at all. In rev-vdW-DF2, 7 differences between them of over 0.2 eV (0.61 on average) were 25% off, and 100% had the right sign. So rev-vdW-DF2 missed our pass mark (0.2 eV and 25%, with differences under 50% off and 85% right in sign). Trends between faces are barely tested. No measured case had a halogen, a precursor or a large ligand, or was on Mo or a compound.", "A random 75 early fragments were searched again, about three times as hard and from another seed. In rev-vdW-DF2 that found a state over 0.1 eV lower (3% of a mean formation energy) in 6 of them, by at most 0.8 eV. The larger ones among them had had about 50 to 65 starts on PET-MAD, where later ones have 112."], "adsorption_energy_eV": {"reaction": "H2O(g) → H2O*", "rev-vdW-DF2": -0.34, "r²SCAN+rVV10": -0.46, "optB88-vdW": -0.32, "RPBE": -0.02, "range": "0.44 eV, 154% of their mean size (0.14 eV without RPBE)", "signs": "too near zero to tell"}, "desorption": {"about": "Whole, by detailed balance with an ideal gas, assuming that every collision sticks with no barrier, on 15 sites a nm². It may react sooner. The adsorbate's atoms vibrate harmonically on a rigid slab, with imaginary modes and those under 50 cm⁻¹ raised to that, which understates the entropy of what is loosely bound.", "°C": [200, 300, 400], "rev-vdW-DF2_zero_point_change_on_adsorbing_eV": 0.07, "free_energy_of_adsorption_at_10_Pa_eV": {"rev-vdW-DF2": [0.73, 0.94, 1.15], "r²SCAN+rVV10": [0.61, 0.82, 1.03], "optB88-vdW": [0.75, 0.96, 1.17]}, "log10_rate_constant_per_s": {"rev-vdW-DF2": [12.0, 12.5, 12.8], "r²SCAN+rVV10": [10.8, 11.5, 11.9], "optB88-vdW": [12.3, 12.7, 12.9], "range": [1.5, 1.2, 1.0]}, "unbound_at_this_structure_or_too_weakly_bound_for_a_rate_in": ["RPBE"]}, "in_rev-vdW-DF2": {"bonded": "O to 1 Si", "bonds_to_the_slab_Å": {"O1–Si(s)": [2.11]}, "own_bonds_Å": {"O1–H2": 0.98, "O1–H3": 0.98}, "bader_charge_e": -0.02, "bader_charges_e": {"O1": -1.18, "H2": 0.58, "H3": 0.58}, "work_function_eV": {"clean": 5.15, "with_it": 4.65}, "largest_move_of_a_slab_atom_Å": 0.02, "wavenumbers_cm-1": "65 83 164 203 576 602 1544 3459 3550", "structure_Å": "O1 0.00 0.00 2.05; H2 -0.11 -0.98 2.13; H3 -0.90 0.38 2.14; Si(s) 0.35 0.22 -0.02"}, "run_times": ["a search for a fragment's poses with the learned potential PET-MAD (111 atoms): 383 s on 16 vCPUs (AMD EPYC).", "relaxations with a learned potential, and not DFT (111 atoms): 6 s on one shared H100.", "rev-vdW-DF2 relaxation of a slab, 6 runs (108 to 111 atoms): 32 to 240 s each on 16 vCPUs (AMD EPYC).", "rev-vdW-DF2 single point on a slab, with a search for lower electronic states, 3 runs (108 to 111 atoms): 19 to 383 s each on 16 vCPUs (AMD EPYC).", "r²SCAN+rVV10 single point on a slab, with a search for lower electronic states, 2 runs (108 to 111 atoms): 115 to 171 s each on 16 vCPUs (AMD EPYC).", "optB88-vdW single point on a slab, with a search for lower electronic states, 2 runs (108 to 111 atoms): 45 to 65 s each on 16 vCPUs (AMD EPYC).", "RPBE single point on a slab, with a search for lower electronic states, 2 runs (108 to 111 atoms): 34 to 41 s each on 16 vCPUs (AMD EPYC).", "rev-vdW-DF2 force constants of an adsorbate by finite differences in the DFT code (111 atoms): 433 s on 16 vCPUs (AMD EPYC)."]}